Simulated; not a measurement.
{"formula": "Zr3NbV8", "space_group": "R3m", "property": "orbital make-up of the electronic states", "method": {"name": "r²SCAN, with Löwdin's projections of the states", "program": "our DFT code", "known_error": "In our tests on 61 crystals, our DFT code and VASP agreed within 0.05 eV on a centre and 1 point on a share nine times in ten, but another choice of orbitals often changes a share by 10 to 60% of itself, and typically moves a centre by 0.1 eV, or by 0.3 for an early metal's d and 0.7 for a metal's p."}, "notes": ["Our DFT code projects the states on free atoms' orbitals, made orthogonal by Löwdin's method, and our own script averages over energy, so counts and shares are approximate.", "A shell's centre is the mean energy of the middle 80% of its filled states, over all its element's atoms, and its marks are the means around their 10% and 90% points. Its count includes its share of the bonds, so a formally empty shell has one too.", "Energies are from the Fermi level, and states are counted down to −17 eV. A shell may have gaps between its marks, so its centre is a mean and needn't be a level. Weight in a distant band can pull a mark far out, and the centre too.", "Densities of states are of both spins, and are converged to about 5%, except beside narrow peaks and in dips. Those at the Fermi level are averaged over about 0.1 eV, so beside a steep edge they take in its tail.", "The rest of the states lies in shells that aren't named, such as most elements' outer s, or in no orbital, as between the atoms. Most metals' empty p shells aren't projected on, so their neighbours' counts and shares take in part of that weight.", "The remaining notes are on the crystal's structure and ground state.", "r²SCAN can give a metal moments that are too large, or that the real one lacks, and can choose the wrong order."], "caution": "The crystal's structure or ground state is in some doubt; see the notes after the results.", "structure": {"cell": {"a": 5.184, "c": 25.502}, "sites": [["Zr", "3a", 0, 0, 0], ["Zr", "3a", 0, 0, 0.1252], ["Zr", "3a", 0, 0, 0.503], ["Nb", "3a", 0, 0, 0.626], ["V", "3a", 0, 0, 0.3135], ["V", "3a", 0, 0, 0.8141], ["V", "9b", 0.1652, 0.8348, 0.8992], ["V", "9b", 0.1686, 0.8314, 0.3944]], "relaxed_in": "r²SCAN", "starting_structure": "a calculated one from the Alexandria database"}, "values": {"filled_shells": {"Zr 4d": {"electrons_per_atom": 3.2, "centre_eV": -1.25, "lower_mark_eV": -2.9, "upper_mark_eV": -0.2}, "Nb 4d": {"electrons_per_atom": 4.3, "centre_eV": -1.33, "lower_mark_eV": -2.9, "upper_mark_eV": -0.3}, "V 3d": {"electrons_per_atom": 3.9, "centre_eV": -1.13, "lower_mark_eV": -2.6, "upper_mark_eV": -0.2}}, "states_at_the_fermi_level_per_eV_per_atom": 1.53, "mean_states_per_eV_per_atom_in_ranges_from_the_fermi_level": {"−1.5 to 0 eV": 1.9, "−0.3 to 0 eV": 1.84, "0 to 0.3 eV": 1.23, "0 to 1.5 eV": 0.82}, "shares_at_the_fermi_level_percent": {"V 3d": 56, "Zr 4d": 22, "Nb 4d": 6, "the rest": 17}, "states_at_the_fermi_level_per_eV_per_atom_of_its_element": {"Zr 4d": 1.33, "Nb 4d": 1.04, "V 3d": 1.27}}, "ground_state": {"method": "r²SCAN", "program": "our DFT code", "energy_above_hull_meV_per_atom": 64, "magnetic_order": "ferrimagnetic", "kind_of_order_is_decided_in_this_method": false}, "notes_on_the_results": {"notes": ["Within 1.5 eV of the Fermi level the density of states, per eV and atom and averaged over about 0.1 eV, is highest (2.38) at −0.40 eV. It stays above half of that from −1.38 to +0.13 eV. Within 1.5 eV of the Fermi level it is lowest (0.34) at +0.60 eV.", "The remaining notes are on the crystal's structure and ground state.", "The magnetic order is undecided, since the lowest states are too close to rank with confidence."]}, "run_times": {"this_property": ["Our DFT code, r²SCAN single point with density of states (12 atoms, 8×8×8 k-mesh, 15×15×15 k-mesh for the density of states, spin-polarised): 3.0 min on 16 vCPUs (AMD EPYC)."]}}